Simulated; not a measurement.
{"formula": "Ta8NbMo2", "space_group": "C2/m", "property": "plasma frequency and Fermi velocity", "method": {"name": "r²SCAN", "program": "The DFT code and BoltzTraP2 26.3.1", "known_error": "In our tests on 28 metals, its plasma frequencies missed the measured ones by 13% in the median and were mostly too high, most of all in the magnets Fe and FeSn, at 1.7 and 2.6 times the measured."}, "notes": ["BoltzTraP2 interpolated the bands from 13371 irreducible k-points. The sums over the Fermi surface are at 300 K, without spin–orbit coupling. The plasma frequency is Drude's, unscreened. All electrons are taken to have one mean free path λ, which isn't calculated. Correlations that make electrons heavier are left out."], "values": {"plasma_frequency_eV": 5.47, "rms_fermi_velocity_1e5_m_per_s": 4.53, "resistivity_times_mean_free_path_1e-16_ohm_m2": 8.17, "lowest_plasma_frequency_eV": 5.08, "highest_plasma_frequency_eV": 5.87, "resistivity_times_mean_free_path_along_best_axis_1e-16_ohm_m2": 7.33, "resistivity_times_mean_free_path_along_worst_axis_1e-16_ohm_m2": 9.17}, "structure": {"cell": {"a": 13.45, "b": 4.651, "c": 7.077, "beta": 119.37}, "sites": [["Ta", "4i", 0.0953, 0, 0.4571], ["Ta", "4i", 0.1819, 0, 0.9224], ["Ta", "4i", 0.3599, 0, 0.8067], ["Ta", "4i", 0.4495, 0, 0.2727], ["Nb", "2a", 0, 0, 0], ["Mo", "4i", 0.2746, 0, 0.3638]], "relaxed_in": "r²SCAN", "starting_structure": "a calculated one from the Alexandria database"}, "ground_state": {"method": "r²SCAN", "program": "dft", "energy_above_hull_meV_per_atom": 11, "magnetic_order": "none"}, "notes_on_the_results": {"notes": ["The plasma frequency is 5.87 eV at 29° from the normal to the ab plane, 5.42 along b and 5.08 at 9° from [10−1], with a root mean square of 5.47. On their own k-mesh, these sums have 0.98 states per eV and atom at the Fermi level.", "The resistivity times λ is 7.33 × 10⁻¹⁶ Ω m² at 26° from the normal to the ab plane, 8.22 along b and 9.17 at 6° from [10−1], with a harmonic mean of 8.17."]}, "run_times": {"this_property": ["r²SCAN single point with band energies, 26 runs (11 atoms, 240 k-points): from 14 s (bands at 320 k-points) to 48 s (bands at 1,260 k-points) on 16 vCPUs (AMD EPYC), summing to 13 min.", "BoltzTraP2, band interpolation and Boltzmann transport, 4 runs (11 atoms, 10 bands): from 6 s (112 irreducible k-points) to 39 s (2,240 irreducible k-points) on 4 vCPUs (AMD EPYC), summing to 67 s.", "BoltzTraP2, band interpolation and Boltzmann transport, 2 runs (11 atoms, 10 bands): 3.0 min (6,298 irreducible k-points) and 4.4 min (13,371 irreducible k-points) on 32 vCPUs (AMD EPYC).", "Together these used 7.6 vCPU-hours."]}}